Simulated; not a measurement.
{"formula": "CaAc4Se7", "space_group": "Cm", "property": "Bader charges", "method": {"name": "r²SCAN+rVV10, with Bader's analysis of the density", "program": "our DFT code", "known_error": "In our tests on over 100 crystals, our DFT code's and VASP's mean charges of an element differed by 0.01 e in the median, and by about 0.3 e at most, in perchlorates, where our DFT code's match a calculation with all the electrons."}, "notes": ["Sites are numbered by element in the order of the structure's list, and are given only where an element's atoms differ by 0.05 e or more.", "A Bader charge is not an oxidation state: in a salt it's usually smaller, and in an alloy it also counts how the atoms share the space.", "Our own script averages the atoms' charges, and gives any maximum of the density on a bond between two like atoms of a non-metal or metalloid to those atoms.", "The values leave out spin–orbit coupling.", "The remaining notes are on the crystal's structure and ground state.", "The gap in r²SCAN+rVV10 is typically 20 to 30% too narrow, by our tests."], "values": {"mean_charges_e": {"Ca": 1.51, "Ac": 2.01, "Se": -1.36}, "charges_of_unlike_sites_e": {"Se1": -1.32, "Se2": -1.36, "Se3": -1.41, "Se4": -1.34, "Se5": -1.39, "Se6": -1.35, "Se7": -1.38}, "mean_basin_volumes_Å3": {"Ca": 14.2, "Ac": 25.8, "Se": 37.7}}, "structure": {"cell": {"a": 14.387, "b": 4.333, "c": 12.715, "beta": 105.75}, "sites": [["Ca", "2a", 0, 0, 0], ["Ac", "2a", 0.1229, 0, 0.4183], ["Ac", "2a", 0.229, 0, 0.8586], ["Ac", "2a", 0.4312, 0, 0.6331], ["Ac", "2a", 0.8174, 0, 0.2277], ["Se", "2a", 0.0813, 0, 0.6384], ["Se", "2a", 0.1602, 0, 0.1958], ["Se", "2a", 0.3883, 0, 0.0766], ["Se", "2a", 0.4616, 0, 0.3792], ["Se", "2a", 0.5967, 0, 0.9079], ["Se", "2a", 0.7835, 0, 0.4767], ["Se", "2a", 0.8537, 0, 0.7819]], "relaxed_in": "r²SCAN+rVV10", "starting_structure": "a calculated one from the Alexandria database"}, "ground_state": {"method": "r²SCAN+rVV10", "program": "our DFT code", "energy_above_hull_meV_per_atom": 59, "magnetic_order": "none"}, "run_times": {"this_property": ["Our DFT code, r²SCAN+rVV10 single point with Bader charges (12 atoms, 120 k-points): 56 s on 16 vCPUs (Intel Xeon)."]}}